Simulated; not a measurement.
{"formula": "MnPd7Au4", "space_group": "P-1", "property": "relaxed structure and formation energy", "method": {"name": "r²SCAN", "program": "dft", "known_error": "On magnetic metals in our tests, it missed measured formation enthalpies by 0.08 eV per atom and volumes by 2% on average. Its competing phases and elements may have used any of our builds. Put on one zero, their energies agreed within 0.13 meV per atom in nine of ten, but about one magnetic run in fifty ended in another state."}, "notes": ["A learned potential took the relaxation's first steps, and DFT finished it. No distortion of lower symmetry was looked for, except any that an order of spins or orbitals brings, so the crystal may be unstable against one.", "The values with spin–orbit coupling rest on a further run, with no atom moved and the spins started along c. All the others leave it out.", "The hull is built from a list of measured and predicted phases of these elements, in the same method. Most of those were relaxed by a learned potential and then loosely by DFT, which in a few left the potential's cell as it was.", "In our tests the cohesive energies of 22 transition metals missed by 0.4 eV per atom on average, and a compound carries its elements' errors in proportion.", "The states at the Fermi level are averaged over about 0.1 eV.", "A label such as Pd1 counts that element's sites, in the structure's order.", "The formation energy is relative to antiferromagnetic δ-Mn (lower in r²SCAN than its usual form), fcc Pd (ferromagnetic in r²SCAN, unlike the real metal; the moments lower that metal by about 10 meV per Pd atom) and fcc Au.", "Our list of phases has no other structure of this formula, so none was compared.", "r²SCAN can give a metal moments that are too large, or that the real one lacks, and can choose the wrong order."], "values": {"formation_energy_eV_per_atom": -0.197, "energy_above_hull_meV_per_atom": 6, "cohesive_energy_eV_per_atom": 4.0, "band_gap_eV": 0.0, "states_at_fermi_level_per_eV_per_atom": 0.48, "unenhanced_sommerfeld_coefficient_mJ_per_K2_per_mol_of_atoms": 1.12, "density_g_per_cm3": 13.93, "volume_Å3_per_atom": 15.78, "magnetic_order": "antiferromagnetic", "kind_of_order_is_decided_in_this_method": true, "net_moment_μB_per_formula_unit": 0.0, "formation_energy_with_spin_orbit_eV_per_atom": -0.204, "band_gap_with_spin_orbit_eV": 0.0, "states_at_fermi_level_with_spin_orbit_per_eV_per_atom": 0.48, "dimensions_of_bonding": 3, "is_polar": false, "nearest_neighbours_Å": {"Mn–Pd": 2.76, "Pd–Pd": 2.77, "Pd–Au": 2.79}, "neighbours": {"Mn": "10 Pd at 2.76 to 2.81 Å and 2 Au at 2.81 Å [cuboctahedron]", "Pd1": "4 Au (2 at 2.79 and 2 at 2.80 Å), 6 Pd (2 at 2.80, 2 at 2.82 and 2 at 2.83 Å) and 2 Mn at 2.81 Å [cuboctahedron]", "Pd2 and Pd3": "5 Pd at 2.77 to 2.91 Å, 1 Mn at 2.76 to 2.77 Å and 6 Au at 2.79 to 2.88 Å [cuboctahedron]", "Pd4": "7 Pd at 2.77 to 2.86 Å, 3 Au (1 at 2.79, 1 at 2.80 and 1 at 2.83 Å) and 2 Mn at 2.80 and 2.81 Å [cuboctahedron]", "Au1": "9 Pd at 2.79 to 2.86 Å and 3 Au (1 at 2.82, 1 at 2.83 and 1 at 2.85 Å) [cuboctahedron]", "Au2": "8 Pd at 2.79 to 2.88 Å, 1 Mn at 2.81 Å and 3 Au (1 at 2.82, 1 at 2.83 and 1 at 2.84 Å) [cuboctahedron]"}, "lowest_mixture_of_other_formulas": [{"formula": "MnPd5Au2", "space_group": "Pbam", "share_of_atoms": 0.667, "formation_energy_eV_per_atom": -0.249, "structure_is_by_analogy": true}, {"formula": "PdAu", "space_group": "I4_1/amd", "share_of_atoms": 0.333, "formation_energy_eV_per_atom": -0.111, "structure_is_from": "our own calculations"}], "energy_above_that_mixture_meV_per_atom": 6}, "structure": {"cell": {"a": 4.875, "b": 5.63, "c": 7.458, "alpha": 78.48, "beta": 71.12, "gamma": 89.84}, "sites": [["Mn", "1a", 0, 0, 0], ["Pd", "1c", 0, 0.5, 0], ["Pd", "2i", 0.1675, 0.9187, 0.3273], ["Pd", "2i", 0.3289, 0.3276, 0.673], ["Pd", "2i", 0.4999, 0.2463, 0.9996], ["Au", "2i", 0.1703, 0.4203, 0.3309], ["Au", "2i", 0.3302, 0.8332, 0.6697]], "relaxed_in": "r²SCAN", "before_relaxation": {"source": "a guess, made by putting other elements into another crystal's structure, and relaxing or resizing it with learned potentials", "space_group": "P-1", "cell": {"a": 4.879, "b": 5.643, "c": 7.462, "alpha": 78.65, "beta": 70.96, "gamma": 89.92}, "sites": [["Mn", "1a", 0, 0, 0], ["Pd", "1c", 0, 0.5, 0], ["Pd", "2i", 0.1676, 0.9184, 0.3282], ["Pd", "2i", 0.3284, 0.328, 0.6725], ["Pd", "2i", 0.499, 0.246, 0.9987], ["Au", "2i", 0.1704, 0.4197, 0.3307], ["Au", "2i", 0.3303, 0.8339, 0.6705]]}}, "notes_on_the_results": {"notes": ["The relaxed crystal is itself among the listed phases, one built by analogy with a form of MgPd₇Au₄."]}, "run_times": {"relaxation_and_ground_state": ["The learned potential PET-OMat, first guess at the structure, which DFT may not use (12 atoms): 14 s on 4 vCPUs (AMD EPYC).", "r²SCAN single point (12 atoms, 48 k-points, spin-polarised): 24 s on 4 vCPUs (AMD EPYC).", "r²SCAN single point, 14 runs (spin-polarised): from 23 s (12 atoms, 240 k-points, light settings) to 2.4 min (24 atoms, 270 k-points) on 16 vCPUs (AMD EPYC), summing to 12 min.", "r²SCAN relaxation (12 atoms, 240 k-points, spin-polarised, 5 steps): 39 s on 16 vCPUs (AMD EPYC).", "r²SCAN single point with band energies, 2 runs (24 atoms, 270 k-points, bands at 182 k-points, spin-polarised): 3.8 to 4.0 min each on 16 vCPUs (AMD EPYC).", "r²SCAN single point with density of states (24 atoms, 60 k-points, 480-point k-mesh for the density of states, spin-polarised): 2.1 min on 16 vCPUs (AMD EPYC).", "r²SCAN+SOC single point with density of states (24 atoms, 60 k-points, 480-point k-mesh for the density of states): 6.6 min on 16 vCPUs (AMD EPYC).", "Together these used 7.7 vCPU-hours."]}}